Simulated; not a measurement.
{"title": "The resistivity that dilute Ca adds to W", "method": "Plane-wave PAW DFT in our DFT code, at 570 eV with a Fermi–Dirac smearing of 0.1 eV. In a small cell of 64 sites, r²SCAN relaxed each defect from one or more shaken starts with no symmetry, and the lowest end was searched for lower electronic and magnetic states in each functional but LAK, which is run without spin, and only where r²SCAN finds no moment. A moment that gains under 0.01 eV is dropped. That form, and up to two within 0.2 eV of it, were then relaxed with their symmetry held in a large cell of 216 sites at the crystal's own lattice, which chose between them. The resistivity is that of a lone defect in the infinite metal, to all orders in the large cell's self-consistent potential (on 4×4×4 k-points), and is averaged over its equivalent sites and orientations. One at.% is one defect for each 100 of the crystal's atoms. PBEsol, RPBE and LAK take the same structure, scaled to their own volume of the crystal. It's the cold, dilute limit, with no phonons, clusters or Kondo effect, and with no spin–orbit coupling unless that is named.", "our tests": "In our r²SCAN tests on about ten symmetric defects in six good metals, a denser mesh or a smearing of 0.04 eV changed the resistivity by at most 2%, and a cell of half the size by at most 4% (or 5% for one very weak scatterer). On 28 impurities' places, about twice as many fresh starts of the same kinds found nothing lower by more than about 0.01 eV, but other kinds of start often did. The functionals' spread is no bound on the error. Where H, B, C, N, O, F, P, S, Cl or Ar stands for a host atom, it was also searched from farther off that site. That found a lower form or pair at about one site in five, as their records say. Other guests had that search only in a few roomy hosts. About 600 of the searched sites also had a wider search in VASP, which led to a still lower form or pair at about 4% of them, so some of the rest probably have one too.", "lab check": "This method passed its lab check on elemental metals. The main method differed from the measured residual resistivities of 67 solutes and vacancies, in 12 elemental metals, by 30% on average, where our limit for passing is 35%. The 6 vacancies were off by a factor of 1.6 on average (5 too high), and the 12 solutes in cobalt by a factor of 1.6 on average (11 too low). The worst was a magnetic solute, too low by a factor of 4.9 in r²SCAN, but within a quarter in three other functionals. The main method differed from 6 less certain values, among them Ru's only two, by a factor of 2.3 on average. We found no measurement for Rh, Ir or a compound.", "host": {"formula": "W", "structure": "bcc", "space group": "Im-3m (229)", "a, b and c in r²SCAN, Å": [3.169, 3.169, 3.169]}, "defects": [{"defect": "Ca on the W site", "the added resistivity in the dilute limit, in µΩ·cm per at.%, as a mean over directions": {"r²SCAN": 7.49, "PBEsol": 5.86, "RPBE": 6.73, "LAK": 10.2}, "the methods' range, as % of their mean": 57, "that resistivity from the small cell, in r²SCAN": {"relaxed": 7.32, "with the host's atoms left on their sites": 6.27, "relaxed, with spin–orbit coupling": 11.4}, "the relaxed defect, in r²SCAN": {"nearest atoms' distances from it, Å (and those of their sites in the perfect crystal)": ["8 W at 2.82 (2.74)", "6 W at 3.18 (3.17)"], "largest move of a host atom, Å": 0.07, "swelling of the crystal at a fixed number of sites, Å³, from the stress": 5.2, "Bader charge, e": 1.07}, "search": {"starts": 1}, "doubts": ["Some of these results are doubtful; see the notes after them."], "notes_on_the_results": {"doubts": ["Spin–orbit coupling, which these values lack, raises the small cell's by 56%."]}}], "series": ["The resistivity of Ca in place of an atom in conductors for wiring", "The resistivity of foreign atoms on the W site of W"], "structures, in r²SCAN": {"crystal": {"primitive vectors, Å": [[-1.5845, 1.5845, 1.5845], [1.5845, -1.5845, 1.5845], [1.5845, 1.5845, -1.5845]], "atoms, Å": ["W 0 0 0"], "supercell, in primitive vectors": [[6, 0, 0], [0, 6, 0], [0, 0, 6]]}, "Ca on the W site": {"place in the crystal, Å": [0.0, 0.0, 0.0], "nearest atoms, from there": ["Ca 0 0 0", "W 1.625 1.625 -1.625", "W -1.625 -1.625 1.625", "W 1.625 -1.625 1.625", "W -1.625 1.625 -1.625", "W -1.625 1.625 1.625", "W 1.625 1.625 1.625", "W 1.625 -1.625 -1.625", "W -1.625 -1.625 -1.625", "W 3.179 0 0", "W -3.179 0 0", "W 0 3.179 0", "W 0 0 3.179", "W 0 -3.179 0", "W 0 0 -3.179", "W 0 -3.178 3.178", "W 0 3.178 -3.178", "W -3.178 0 3.178", "W 3.178 3.178 0", "W 3.178 0 3.178", "W -3.178 3.178 0", "W 0 3.178 3.178", "W 0 -3.178 -3.178", "W 3.178 0 -3.178", "W 3.178 -3.178 0", "W -3.178 0 -3.178", "W -3.178 -3.178 0"]}}, "run_times": ["r²SCAN relaxation of the perfect crystal in our DFT code (1 atoms): 5 s on 8 vCPUs (AMD EPYC).", "r²SCAN relaxations from several starts, without symmetry, in our DFT code (64 atoms): 1,198 s on 16 vCPUs (Intel Xeon).", "r²SCAN search for lower electronic states in our DFT code (64 atoms): 692 s on 16 vCPUs (AMD EPYC 9755).", "PBEsol stresses of the perfect crystal, for its volume, in our DFT code (1 atoms): 7 s on 8 vCPUs (AMD EPYC).", "PBEsol search for lower electronic states in our DFT code (64 atoms): 133 s on 16 vCPUs (AMD EPYC).", "RPBE stresses of the perfect crystal, for its volume, in our DFT code (1 atoms): 7 s on 8 vCPUs (AMD EPYC).", "RPBE search for lower electronic states in our DFT code (64 atoms): 777 s on 16 vCPUs (AMD EPYC 9755).", "r²SCAN relaxation in our DFT code (216 atoms): 571 s on 16 vCPUs (AMD EPYC 9755).", "r²SCAN residual resistivity in our DFT code, 3 runs (64 to 216 atoms): 67 to 719 s each on 16 vCPUs (AMD EPYC 9755, Intel Xeon, Intel Xeon 6975P-C).", "PBEsol residual resistivity in our DFT code (216 atoms): 487 s on 16 vCPUs (Intel Xeon 6975P-C).", "RPBE residual resistivity in our DFT code (216 atoms): 873 s on 16 vCPUs (AMD EPYC 9755).", "LAK stresses of the perfect crystal, for its volume, in our DFT code (1 atoms): 7 s on 8 vCPUs (AMD EPYC).", "LAK residual resistivity in our DFT code, in which at least one calculation stopped for want of memory: 236 s on 16 vCPUs (AMD EPYC 9R45).", "LAK residual resistivity in our DFT code (216 atoms): 31 s on one H100.", "r²SCAN+SOC residual resistivity in our DFT code (64 atoms): 357 s on 16 vCPUs (Intel Xeon).", "r²SCAN single point on the perfect supercell in our DFT code, 2 runs (64 to 216 atoms): 17 to 57 s each on 16 vCPUs (AMD EPYC).", "PBEsol single point on the perfect supercell in our DFT code (216 atoms): 54 s on 16 vCPUs (AMD EPYC).", "RPBE single point on the perfect supercell in our DFT code (216 atoms): 72 s on 16 vCPUs (AMD EPYC).", "r²SCAN stresses of the perfect crystal, for its volume, in our DFT code (1 atoms): 6 s on 8 vCPUs (AMD EPYC)."]}